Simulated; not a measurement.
{"formula": "ScFe3Si2", "space_group": "P6/mmm", "property": "relaxed structure and formation energy", "method": {"name": "r²SCAN", "program": "dft", "known_error": "On magnetic metals in our tests, it missed measured formation enthalpies by 0.08 eV per atom and volumes by 2% on average. Its competing phases and elements may have used one too. Put on one zero, their energies agreed within 0.13 meV per atom in nine of ten, but about one magnetic run in fifty ended in another state."}, "notes": ["A learned potential took the relaxation's first steps, and DFT finished it. No distortion of lower symmetry was looked for, except any that an order of spins or orbitals brings, so the crystal may be unstable against one.", "The hull is built from a list of measured and predicted phases of these elements, in the same method. Most of those were relaxed by a learned potential and then loosely by DFT, which in a few left the potential's cell as it was.", "In our tests the cohesive energies of 22 transition metals missed by 0.4 eV per atom on average, and a compound carries its elements' errors in proportion.", "The states at the Fermi level are averaged over about 0.1 eV.", "The formation energy is relative to hcp Sc (ferromagnetic in r²SCAN, unlike the real metal; the moments lower that metal by about 40 meV per Sc atom), ferromagnetic bcc Fe and diamond Si.", "Our list of phases has no other structure of this formula, so none was compared.", "r²SCAN puts the magnetic metals Cr, Fe and Co too low in energy beside many of their compounds, so one that has been made can seem unstable, most of all where that element is among its competing phases. In our tests, the formation energies of CoSb, Co₂P, Zr₂Co, HfCo₂, FeGe, FeSi and Cr₃Si lay about 0.1 to 0.2 eV per atom above measured ones, but those of Pt's alloys with Cr or Fe (CrPt₃, FePt, FePt₃ and Fe₃Pt) lay about as far below.", "r²SCAN can give a metal moments that are too large, or that the real one lacks, and can choose the wrong order."], "values": {"formation_energy_eV_per_atom": -0.468, "energy_above_hull_meV_per_atom": 5, "cohesive_energy_eV_per_atom": 5.03, "band_gap_eV": 0.0, "states_at_fermi_level_per_eV_per_atom": 0.17, "unenhanced_sommerfeld_coefficient_mJ_per_K2_per_mol_of_atoms": 0.4, "density_g_per_cm3": 5.54, "volume_Å3_per_atom": 13.43, "magnetic_order": "antiferromagnetic", "kind_of_order_is_decided_in_this_method": true, "net_moment_μB_per_formula_unit": 0.0, "dimensions_of_bonding": 3, "is_polar": false, "nearest_neighbours_Å": {"Fe–Si": 2.37, "Sc–Si": 2.86}, "neighbours": {"Sc": "6 Si at 2.86 Å and 12 Fe at 3.12 Å", "Fe": "4 Si at 2.37 Å, 4 Fe at 2.48 Å and 4 Sc at 3.12 Å [icosahedron]", "Si": "6 Fe at 2.37 Å, 3 Si at 2.86 Å and 3 Sc at 2.86 Å"}, "shortest_distances_of_other_pairs_Å": {"Sc–Sc": 3.79}, "lowest_mixture_of_other_formulas": [{"formula": "ScFe2Si2", "space_group": "Pbcm", "share_of_atoms": 0.741, "formation_energy_eV_per_atom": -0.567, "structure_is_from": "the Materials Project"}, {"formula": "Fe10Si", "space_group": "C2/m", "share_of_atoms": 0.204, "formation_energy_eV_per_atom": -0.097, "structure_is_by_analogy": true}, {"formula": "ScFeSi", "space_group": "Pnma", "share_of_atoms": 0.056, "formation_energy_eV_per_atom": -0.607, "structure_is_from": "the Materials Project"}], "energy_above_that_mixture_meV_per_atom": 5}, "structure": {"cell": {"a": 4.954, "c": 3.79}, "sites": [["Sc", "1a", 0, 0, 0], ["Fe", "3g", 0.5, 0, 0.5], ["Si", "2c", "1/3", "2/3", 0]], "relaxed_in": "r²SCAN", "before_relaxation": {"source": "a calculated one from the Alexandria database", "space_group": "P6/mmm", "cell": {"a": 4.972, "c": 3.73}, "sites": [["Sc", "1a", 0, 0, 0], ["Fe", "3g", 0.5, 0, 0.5], ["Si", "2c", "1/3", "2/3", 0]]}}, "notes_on_the_results": {"notes": ["The relaxed crystal is itself among the listed phases, one from Alexandria.", "It has no gap, as the valence and conduction bands overlap, by at least 0.36 eV."]}, "run_times": {"relaxation_and_ground_state": ["The learned potential PET-OMat, first guess at the structure, which DFT may not use (6 atoms): 10 s on 4 vCPUs (AMD EPYC).", "r²SCAN single point, 5 runs (spin-polarised): from 11 s (6 atoms, 150 k-points) to 39 s (12 atoms, 384 k-points, light settings) on 4 vCPUs (Intel Xeon), summing to 97 s.", "r²SCAN relaxation, 4 runs (spin-polarised): from 11 s (6 atoms, 640 k-points, 6 steps) to 70 s (12 atoms, 320 k-points, 5 steps) on 4 vCPUs, summing to 2.2 min.", "r²SCAN relaxation (12 atoms, 256 k-points, spin-polarised, 6 steps): 5 s on one H100 GPU.", "r²SCAN single point, 13 runs: from 3 s (6 atoms, 704 k-points, light settings) to 54 s (12 atoms, 384 k-points, spin-polarised, light settings) on 4 vCPUs, summing to 4.9 min.", "r²SCAN single point, 2 runs (12 atoms, 384 k-points, spin-polarised, light settings): 9 to 16 s each on 16 vCPUs (AMD EPYC).", "r²SCAN single point with band energies, 3 runs (12 atoms, 700 k-points, spin-polarised): from 12 s (bands at 129 k-points) to 46 s (bands at 397 k-points) on 16 vCPUs, summing to 76 s.", "r²SCAN single point with band energies (12 atoms, 700 k-points, bands at 33 k-points, spin-polarised): 38 s on 4 vCPUs (Intel Xeon Platinum 8488C).", "Together these used 65 vCPU-minutes and 5 s of an H100."]}}